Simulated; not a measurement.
{"formula": "AlPS4", "space_group": "P-42c", "property": "band gap", "method": {"name": "HSE06, without phonons or spin–orbit coupling, but for the values that name the coupling", "program": "dft", "known_error": "In our tests on 150 semiconductors to which it gave 1 to 4 eV, HSE06 missed the measured gap by 0.3 eV on average, and was up to about 1 eV too narrow in ionic ones."}, "structure": {"cell": {"a": 5.678, "c": 8.968}, "sites": [["Al", "2a", 0, 0, 0.25], ["P", "2b", 0.5, 0, 0.25], ["S", "8n", 0.2042, 0.2764, 0.6235]], "relaxed_in": "r²SCAN+rVV10", "starting_structure": "a calculated one from the Materials Project"}, "values": {"band_gap_eV": 3.73, "gap_type": "indirect", "valence_top_at": "M", "conduction_bottom_at": "Γ", "least_direct_gap_eV": 4.11, "least_direct_gap_at": "Γ", "band_gap_with_spin_orbit_eV": 3.73}, "ground_state": {"method": "r²SCAN+rVV10", "program": "dft", "energy_above_hull_meV_per_atom": 0, "band_gap_eV": 2.94, "magnetic_order": "none"}, "notes_on_the_results": {"notes": ["Spin–orbit coupling doesn't change the gap in r²SCAN on this structure, and so is taken not to change HSE06's."]}, "run_times": {"this_property": ["HSE06 single point with band energies (12 atoms, 32 k-points, bands at 2 k-points): 27 s on 16 vCPUs (AMD EPYC).", "r²SCAN single point, 2 runs (12 atoms): 4 s (36 k-points) and 9 s (150 k-points) on 4 vCPUs (AMD EPYC).", "r²SCAN single point with band energies, 3 runs (12 atoms, 36 k-points): from 7 s (bands at 13 k-points) to 13 s (bands at 44 k-points) on 4 vCPUs, summing to 27 s.", "r²SCAN+SOC single point with band energies (12 atoms, 36 k-points, with a search for the band edges): 56 s on 16 vCPUs (AMD EPYC).", "Together these used 25 vCPU-minutes.", "Of these, the runs added for a study of the band edges with spin–orbit coupling used 18 vCPU-minutes."]}}